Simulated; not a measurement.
{"formula": "Zn2VN3", "space_group": "Cmc2_1", "property": "Seebeck coefficient against doping and temperature", "of": {"carriers": "electrons"}, "method": {"name": "Boltzmann equation at a constant relaxation time, on r²SCAN's bands with spin–orbit coupling", "program": "The DFT code and BoltzTraP2 26.3.1", "known_error": "In our only tests with gaps over 1 eV in r²SCAN, on three oxides and TiCoSb, whose gaps reach 2.2 eV, it fell short of all 14 measured coefficients, typically by a third."}, "notes": ["BoltzTraP2 interpolated the bands from 176 k-points that symmetry leaves distinct, and misses further points near the edges by about 1 meV.", "Each mass is that of one parabolic band with as many electrons and the same conductivity or Seebeck coefficient.", "The values without an axis are for grains of all orientations side by side.", "While one sign of carrier conducts, the coefficient depends on how the relaxation time changes with energy, and not on its length. The second set of values has scattering in proportion to the density of states, which in doped crystals missed measurements by more, nearly always falling short, and sometimes had the wrong sign.", "The highest power factor is sought among the dopings of 10¹⁷ to 10²¹ per cm³ that give the coefficient the carriers' own sign, and leave the Fermi level within 0.5 eV of the gap.", "Doping only moves the Fermi level in the static crystal's bands, which is crude at 10²¹ per cm³. Phonon drag and polarons are left out, and whether the crystal can be so doped or so heated isn't calculated.", "The remaining notes are on the crystal's structure and ground state.", "The gap in r²SCAN is typically 20 to 30% too narrow, by our tests."], "structure": {"cell": {"a": 9.475, "b": 5.555, "c": 5.225}, "sites": [["Zn", "8b", 0.1665, 0.1642, 0], ["V", "4a", 0, 0.337, 0.4885], ["N", "4a", 0, 0.3548, 0.8453], ["N", "8b", 0.1524, 0.1803, 0.3869]], "relaxed_in": "r²SCAN", "starting_structure": "a calculated one from the Materials Project"}, "values": {"net_doping_per_cm3": [1e+18, 1e+19, 1e+20, 1e+21], "seebeck_coefficient_microvolt_per_K": {"300 K": [-470, -276, -108, -27], "600 K": [-564, -367, -182, -59], "900 K": [-625, -428, -238, -97]}, "seebeck_coefficient_with_scattering_by_density_of_states_microvolt_per_K": {"300 K": [-416, -224, -69, 14], "600 K": [-505, -308, -126, 12], "900 K": [-558, -361, -170, -9]}, "seebeck_coefficient_by_axis_microvolt_per_K": {"a": {"300 K": [-468, -273, -105, -16], "600 K": [-557, -360, -174, -38], "900 K": [-611, -415, -223, -69]}, "b": {"300 K": [-471, -276, -108, -25], "600 K": [-563, -366, -181, -52], "900 K": [-622, -425, -234, -88]}, "c": {"300 K": [-472, -277, -110, -34], "600 K": [-569, -372, -187, -75], "900 K": [-636, -439, -250, -116]}}, "conductivity_over_relaxation_time_1e18_per_ohm_m_s": {"300 K": [0.033, 0.32, 3.0, 20], "600 K": [0.029, 0.29, 2.8, 18], "900 K": [0.025, 0.25, 2.3, 15]}, "conductivity_over_relaxation_time_by_axis_1e18_per_ohm_m_s": {"a": {"300 K": [0.031, 0.31, 2.8, 16], "600 K": [0.027, 0.27, 2.5, 14], "900 K": [0.022, 0.22, 2.0, 11]}, "b": {"300 K": [0.026, 0.26, 2.5, 16], "600 K": [0.024, 0.24, 2.2, 14], "900 K": [0.02, 0.2, 1.9, 12]}, "c": {"300 K": [0.041, 0.4, 3.8, 28], "600 K": [0.037, 0.37, 3.6, 26], "900 K": [0.033, 0.33, 3.1, 23]}}, "undoped_seebeck_coefficient_microvolt_per_K": {"900 K": -150}, "undoped_seebeck_coefficient_with_scattering_by_density_of_states_microvolt_per_K": {"900 K": -630}, "undoped_seebeck_coefficient_by_axis_microvolt_per_K": {"a": {"900 K": 194}, "b": {"900 K": -215}, "c": {"900 K": -516}}, "undoped_conductivity_over_relaxation_time_1e18_per_ohm_m_s": {"900 K": 0.00084}, "undoped_conductivity_over_relaxation_time_by_axis_1e18_per_ohm_m_s": {"a": {"900 K": 0.001}, "b": {"900 K": 0.00064}, "c": {"900 K": 0.00086}}, "undoped_carriers_of_each_sign_per_cm3": {"900 K": 2e+16}, "fermi_level_above_the_conduction_band_bottom_eV": {"300 K": [-0.08, -0.01, 0.08, 0.34], "600 K": [-0.21, -0.09, 0.05, 0.31], "900 K": [-0.38, -0.2, 0.0, 0.26]}, "conductivity_mass_in_electron_masses": {"300 K": [0.87, 0.87, 0.93, 1.4], "600 K": [0.96, 0.96, 1.0, 1.6], "900 K": [1.1, 1.1, 1.2, 1.8]}, "seebeck_mass_in_electron_masses": {"300 K": [0.83, 0.84, 0.85, 0.89], "600 K": [0.86, 0.86, 0.88, 1.0], "900 K": [0.93, 0.93, 0.95, 1.2]}, "highest_power_factor_over_relaxation_time_1e10_W_per_m_K2_s": {"300 K": 3.7, "600 K": 9.5, "900 K": 16}, "doping_at_that_power_factor_per_cm3": {"300 K": 6e+19, "600 K": 2e+20, "900 K": 4e+20}, "seebeck_coefficient_at_that_power_factor_microvolt_per_K": {"300 K": -137, "600 K": -144, "900 K": -149}, "gap_of_these_bands_eV": 1.46}, "ground_state": {"method": "r²SCAN", "program": "dft", "energy_above_hull_meV_per_atom": 0, "magnetic_order": "none"}, "notes_on_the_results": {"notes": ["The bands have a gap of 1.46 eV, against a gap of 1.47 eV without spin–orbit coupling.", "Within 0.3 eV of their bottom, the conduction bands have minima at the zone-boundary point k = (1, 0, 0) (one valley). Here k is in the reciprocal axes of the conventional cell. Valleys with a barrier of under 15 meV between them count as one.", "The undoped values hang on the gap, and the coefficient above all on the assumption that electrons and holes have the same relaxation time. At 900 K they hold only for a perfect crystal, since a real one's defects can outnumber so few carriers. At 300 and 600 K the gap is too wide for the sums to give them."]}, "run_times": {"this_property": ["r²SCAN+SOC single point with band energies, 3 runs (12 atoms, 72 k-points): from 10 s (bands at 58 k-points) to 22 s (bands at 114 k-points) on 16 vCPUs (AMD EPYC), summing to 45 s.", "BoltzTraP2, band interpolation and Boltzmann transport (12 atoms, 20 bands, 176 irreducible k-points): 9 s on 4 vCPUs (AMD EPYC).", "BoltzTraP2, band interpolation and search for valleys (12 atoms, 20 bands, 176 irreducible k-points): 3 s on 4 vCPUs (AMD EPYC).", "Together these used 13 vCPU-minutes."]}}